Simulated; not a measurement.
{"formula": "MoAl3", "space_group": "Immm", "property": "Bader charges", "method": {"name": "r²SCAN, with Bader's analysis of the density", "program": "our DFT code", "known_error": "In our tests on over 100 crystals, our DFT code's and VASP's mean charges of an element differed by 0.01 e in the median, and by about 0.3 e at most, in perchlorates, where our DFT code's match a calculation with all the electrons."}, "notes": ["Sites are numbered by element in the order of the structure's list, and are given only where an element's atoms differ by 0.05 e or more.", "A Bader charge is not an oxidation state: in a salt it's usually smaller, and in an alloy it also counts how the atoms share the space.", "Our own script averages the atoms' charges, and gives any maximum of the density on a bond between two like atoms of a non-metal or metalloid to those atoms.", "Electrons between the atoms, as in an electride, count as an atom's unless the density has a maximum there.", "The remaining notes are on the crystal's structure and ground state.", "r²SCAN can give a metal moments that are too large, or that the real one lacks, and can choose the wrong order."], "structure": {"cell": {"a": 3.647, "b": 3.956, "c": 8.297}, "sites": [["Mo", "2a", 0, 0, 0], ["Al", "2c", 0.5, 0.5, 0], ["Al", "4j", 0.5, 0, 0.2491]], "relaxed_in": "r²SCAN", "starting_structure": "a calculated one from the Alexandria database"}, "values": {"mean_charges_e": {"Mo": -2.27, "Al": 0.76}, "charges_of_unlike_sites_e": {"Al1": 0.92, "Al2": 0.67}, "mean_basin_volumes_Å3": {"Mo": 26.4, "Al": 11.2}}, "ground_state": {"method": "r²SCAN", "program": "our DFT code", "energy_above_hull_meV_per_atom": 44, "magnetic_order": "antiferromagnetic"}, "notes_on_the_results": {"notes": ["The remaining notes are on the crystal's structure and ground state.", "The crystal lies 44 meV per atom above another structure of this formula, one from the Materials Project in space group C2/m."]}, "run_times": {"this_property": ["Our DFT code, r²SCAN single point with Bader charges (8 atoms, 1,920 k-points, spin-polarised): 57 s on 16 vCPUs (Intel Xeon)."]}}